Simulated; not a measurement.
{"formula": "Cd2OS", "space_group": "Cmc2_1", "property": "spin–orbit splittings at the band edges", "method": {"name": "r²SCAN with spin–orbit coupling", "program": "dft", "known_error": "In our tests on 11 semiconductors with no atom heavier than tellurium, r²SCAN's split-off energies were typically 5% under the measured ones (in Carrier and Wei, arXiv:cond-mat/0403409), while its gaps are usually too narrow, and its spin splittings have had only one test against measurement (Sakano et al., arXiv:1205.3005)."}, "notes": ["The bands, and so the gap, were made self-consistent with spin–orbit coupling, with no atom moved.", "Coordinates of k are in the reciprocal axes of the conventional cell.", "The remaining notes are on the crystal's structure and ground state.", "The gap of an oxide of Zn, Cd, In or tetravalent Sn in r²SCAN is often half the real one."], "caution": "The crystal's structure or ground state is in some doubt; see the notes after the results.", "values": {"r²SCAN_gap_without_the_coupling_eV": 0.48, "r²SCAN_gap_with_the_coupling_eV": 0.47, "valence_top_at": "near k = (0, 0.75, 0)", "conduction_bottom_at": "Γ", "valence_spin_splitting_meV": 17, "conduction_spin_splitting_meV": 0, "conduction_spin_splitting_coefficient_α_eV_Å": "under 0.05"}, "structure": {"cell": {"a": 3.66, "b": 13.643, "c": 6.087}, "sites": [["Cd", "4a", 0, 0.0644, 0], ["Cd", "4a", 0, 0.3306, 0.0594], ["O", "4a", 0, 0.0795, 0.6419], ["S", "4a", 0, 0.3188, 0.6351]], "relaxed_in": "r²SCAN", "starting_structure": "a calculated one from the Open Quantum Materials Database"}, "ground_state": {"method": "r²SCAN", "program": "dft", "energy_above_hull_meV_per_atom": 94, "magnetic_order": "none"}, "notes_on_the_results": {"notes": ["Without the coupling, neither edge is a threefold level that lies clear of the other bands, so no split-off energy is given.", "Spins at the valence edge: the band's two branches lie 17 meV apart. The edge lies 0.115 Å⁻¹ from the zone-boundary point k = (0, 1, 0), where time reversal makes them meet, and 16 meV higher than the band there. The mean of the two branches is higher at the edge too, and without the coupling the edge already lies 0.10 Å⁻¹ from that point. So it has been moved by something besides the splitting, and no linear coefficient describes it. Close to that point the band's branches part by 2αk, with α of 0.17 eV Å along [0 1 0] and next to nothing across it, which doesn't count as the edge's.", "Spins at the conduction edge: the band's two branches lie within 1 meV of each other. Near Γ they have no splitting that is linear in k, or one with a coefficient under 0.05 eV Å. The fit gives about 0.029, which is too small to be resolved here.", "The remaining notes are on the crystal's structure and ground state.", "Another structure of this formula, one from Alexandria in space group I-42d, lies 22 meV per atom below the crystal."]}, "run_times": {"this_property": ["r²SCAN+SOC single point with band energies (8 atoms, 135 k-points, with a search for the band edges over many further k-points): 24 s on 16 vCPUs (AMD EPYC)."]}}